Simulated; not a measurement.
{"formula": "Cu2In2SeS3", "space_group": "C2", "property": "point defect", "of": {"defect": "S on Se's site"}, "method": {"name": "HSE06 supercell at one k-point, with the atoms held where r²SCAN left them after a search in PBEsol, and corrected for its size", "program": "VASP 6.6.1, with our DFT code for the band gap and the permittivities, and pydefect 0.10.1 for the correction", "known_error": "This sort of defect wasn't checked systematically, but donors' levels deeper than 0.1 eV were 0.3 eV from measured ones on average, and anion vacancies' 0.5 eV."}, "notes": ["Charges from +2 to −2 were calculated, in a supercell of 48 atoms whose images lie 10.5 Å apart. There, at one mean-value k-point, away from Γ, VASP relaxed 13 defect structures with PBEsol, and then, with r²SCAN, the best at each charge that the defect held. A relaxation stops, often at its first step in the second functional, once it is predicted to gain under 4 meV more in the first or 8 meV in the second, and that gain is counted. One that runs out of steps may have up to 50 meV left. The size correction (after Kumagai and Oba) uses a static permittivity of 11.1 to 11.9 by axis, from our DFT code's perturbation theory with r²SCAN. That functional gives this crystal a direct gap of only 0.29 eV, so the permittivity is a rough one, from a coarse k-mesh that avoids the points of high symmetry.", "VASP then ran HSE06 on one of the defect's structures and on the perfect cell, with the atoms held. Those are the states that were stable in r²SCAN or might become so, and the hybrid hasn't tested any other charge. The valence-band top is the perfect cell's highest level, moved by r²SCAN's step from its k-point to the true top, and the gap of 1.1 eV is HSE06's by our DFT code.", "An electron that might trap itself beside it wasn't sought. Only the nearest neighbours are listed, so longer bonds may be left out.", "The remaining notes are on the crystal's structure and ground state.", "r²SCAN puts Cu's and Ag's filled d levels too high, so such a compound's gap is typically 0.6 to 1.1 eV too narrow, and can close."], "structure": {"cell": {"a": 12.565, "b": 5.593, "c": 5.586, "beta": 116.28}, "sites": [["Cu", "4c", 0.1324, 0, 0.3984], ["In", "4c", 0.1263, 0.4805, 0.8717], ["Se", "2a", 0, 0.7727, 0], ["S", "2b", 0, 0.2086, 0.5], ["S", "4c", 0.25, 0.7368, 0.7243]], "relaxed_in": "r²SCAN", "starting_structure": "a calculated one from the Open Quantum Materials Database"}, "values": {"host_band_gap_eV": 1.09, "stable_charges": [0], "transition_levels": []}, "ground_state": {"method": "r²SCAN", "program": "our DFT code", "energy_above_hull_meV_per_atom": 3, "magnetic_order": "none"}, "notes_on_the_results": {"notes": ["The defect is neutral at every Fermi level, with no level found in the gap. No positive state was found to be stable in the gap. No negative state was found to be stable in the gap.", "Counting from the valence-band top, the study from r²SCAN's energies, in the same gap, has no level in the gap.", "At a charge of 0, it has 2 Cu at 2.33 Å and 2 In at 2.50 Å, where Se had 2 Cu at 2.46 Å and 2 In at 2.59 Å."]}, "run_times": {"this_property": ["Our DFT code, r²SCAN single point (8 atoms, 48 k-points): 8 s on 4 vCPUs (AMD EPYC).", "Our DFT code, HSE06 single point (8 atoms, 100 k-points): 77 s on 16 vCPUs (AMD EPYC).", "Our DFT code, r²SCAN single point with band energies (8 atoms, 135 k-points, bands at 4 k-points): 17 s on 4 vCPUs (AMD EPYC).", "Our DFT code, r²SCAN DFPT permittivity and Born charges with their ground state (8 atoms, 48 k-points): 1.9 min on 16 vCPUs (AMD EPYC).", "Our DFT code, r²SCAN DFPT Γ-point phonons with their ground state (8 atoms, 48 k-points): 12 min on 16 vCPUs (AMD EPYC).", "pydefect, finite-size charge corrections, 12 runs: 1 to 3 s each on 4 vCPUs (AMD EPYC), summing to 24 s.", "Its runs, timed or not, include those on the perfect crystal, and the semilocal search for the defect's structures."]}}